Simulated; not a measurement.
{"material": "amorphous Si₄₅Al₂₃Zn₂₁Ba₁₁ oxide", "nominal_atomic_percent": {"Al": 8.97, "Ba": 4.29, "O": 61.01, "Si": 17.54, "Zn": 8.19}, "how_its_cells_were_made": "The learned potential PET-MAD-S 1.6 cooled 6 melts of about 100 atoms (starting temperature 3700 to 4400 K) at 81 to 96 K/ps, with its pressure corrected to DFT's, to 45% of their starting temperature, and then to 300 K in a few ps. VASP, in r²SCAN+rVV10 without spin, then relaxed each glass's atoms and volume at 0 K. Springs kept the hot anions from pairing. So fast a quench leaves more disorder than a real glass has, and the composition may really crystallise or unmix.", "cell": "Number 6 of 6. One cell's values scatter about the glass's.", "atoms_in_the_cell": {"Al": 10, "Ba": 4, "O": 61, "Si": 17, "Zn": 8}, "structure": {"method": "A learned potential's quench, last relaxed in r²SCAN+rVV10 by our DFT code.", "cubic_cell_side_angstrom": 11.303, "positions_angstrom": {"Al": [[1.29, 4.27, 0.03], [6.71, 11.02, 1.81], [5.84, 1.18, 10.5], [8.79, 6.15, 3.54], [8.63, 1.52, 7.1], [10.26, 5.03, 9.62], [2.6, 5.03, 6.23], [9.32, 11.19, 5.25], [3.61, 5.97, 0.56], [0.08, 8.3, 2.98]], "Ba": [[1.37, 3.38, 3.51], [7.83, 9.21, 7.83], [0.45, 9.2, 10.72], [6.02, 4.48, 8.43]], "O": [[3.77, 1.86, 4.16], [3.11, 5.85, 2.21], [10.3, 5.96, 4.36], [5.62, 0.35, 8.93], [9.19, 11.18, 7.02], [8.7, 4.29, 10.1], [0.96, 5.54, 6.02], [2.21, 2.04, 8.85], [5.92, 7.56, 6.92], [10.66, 0.24, 1.44], [0.87, 9.72, 2.41], [7.11, 2.3, 10.18], [3.28, 4.94, 4.62], [5.88, 11.11, 0.25], [3.08, 9.97, 5.19], [2.18, 3.17, 6.29], [6.29, 2.74, 4.04], [2.87, 10.74, 10.01], [9.08, 5.97, 1.78], [6.92, 1.84, 7.22], [6.72, 6.41, 10.24], [10.19, 6.26, 10.88], [1.43, 0.87, 3.07], [0.18, 7.3, 1.57], [4.97, 11.3, 6.47], [9.99, 8.48, 8.89], [2.42, 3.17, 0.74], [7.59, 7.39, 4.05], [0.16, 4.68, 1.32], [9.63, 1.96, 11.11], [4.8, 2.64, 1.87], [2.15, 5.74, 10.88], [9.66, 8.39, 3.21], [10.72, 7.68, 6.45], [10.59, 11.03, 4.11], [5.63, 0.37, 3.01], [7.98, 4.6, 3.9], [0.25, 3.87, 9.94], [6.12, 4.96, 5.74], [9.32, 2.29, 8.58], [10.16, 5.88, 8.16], [5.5, 5.15, 3.19], [4.48, 7.43, 0.18], [4.42, 2.14, 10.61], [3.29, 6.8, 6.6], [0.98, 7.65, 4.38], [7.35, 9.48, 2.33], [4.42, 6.86, 8.96], [1.04, 7.4, 8.68], [9.91, 2.55, 2.45], [3.15, 4.55, 8.03], [2.48, 11.28, 7.42], [5.92, 8.87, 9.74], [4.59, 4.6, 0.09], [8.99, 1.7, 5.36], [3.9, 9.12, 7.59], [0.51, 0.24, 9.34], [8.04, 0.86, 1.63], [8.17, 9.91, 4.86], [4.46, 2.38, 7.57], [4.38, 7.32, 4.09]], "Si": [[6.4, 4.34, 4.29], [4.04, 5.83, 3.51], [5.09, 1.86, 3.27], [3.61, 10.42, 6.66], [4.05, 3.13, 0.51], [8.63, 2.66, 10.03], [2.92, 2.93, 7.68], [10.63, 6.03, 1.14], [5.46, 7.43, 10.22], [4.41, 7.59, 7.47], [8.17, 8.91, 3.59], [2.08, 0.37, 8.97], [5.51, 1.13, 7.51], [10.82, 7.38, 8.08], [0.05, 6.66, 5.36], [9.52, 1.41, 1.4], [0.22, 11.15, 2.8]], "Zn": [[2.33, 6.09, 9.0], [2.89, 0.21, 4.06], [11.24, 2.01, 9.48], [4.65, 10.19, 10.22], [6.04, 6.93, 5.13], [2.8, 8.04, 4.93], [8.12, 5.94, 0.04], [8.67, 2.75, 3.85]]}}, "density": {"method": "The volume that VASP's r²SCAN+rVV10 gave after the learned potential's quench.", "known_error": "It was 4% from the measured density (root mean square) in 45 oxide glasses and dense films.", "g_per_cm3": 3.21}, "thermal_conductivity": {"method": "Calculated by the harmonic theory of Allen and Feldman, in r²SCAN+rVV10 without spin, by our plane-wave PAW DFT code. That relaxed the cell's atoms again at its volume, to 0.003 eV/Å, and found its force constants by perturbation theory, at 500 eV and Γ. They were interpolated to 4×4×4 wavevectors, with the long-ranged forces of the Born charges. A mode's diffusivity sums its couplings to the others by the heat flux, and we gave that sum's delta function a Gaussian's standard deviation of 1.3 meV, which is four spacings of the lower half of the modes. The modes have Bose–Einstein statistics, and the structure is frozen at every temperature. Anharmonicity, the long free paths of sound waves, any electrons' heat and a film's interfaces are left out.", "known_error": "It usually reads low, and it failed its check on films. For about 55 bulk oxide glasses at room temperature, it gave a median 0.8 of the measured value, and 0.65 to 1.1 for eight in ten. About a quarter of those were measured as diffusivities, which we multiplied by our own heat capacities. For 19 oxide and nitride films the median was 0.8 too, but that range was 0.5 to 1.6, and it predicted the changes between one laboratory's films no better than assuming none. In–Zn and In–Ga–Zn oxides read 0.45 to 0.75, and no oxide of Hf or Zr could be checked. Other temperatures are nearly unchecked, and the cold values can be much lower still, as Si₃N₄'s was at 100 K.", "at_300_k_w_per_m_k": 0.653, "along_x_y_and_z_at_300_k_w_per_m_k": [0.613, 0.684, 0.662], "by_temperature_w_per_m_k": {"100 K": 0.347, "150 K": 0.467, "200 K": 0.55, "250 K": 0.609, "300 K": 0.653, "400 K": 0.713, "500 K": 0.75, "600 K": 0.774}}, "dielectric_response": {"method": "Perturbation theory in r²SCAN+rVV10 by our DFT code, on a shifted 2×2×2 mesh, with the ions' part from the harmonic modes at Γ. One soft mode can dominate that part in a cell.", "known_error": "These weren't themselves checked against measurements. In 356 oxide cells both constants were a median 2% above those of a method in VASP, whose static constant erred by about 25% against measured oxides. That one was 1.6 to 1.8 times too high for five of nine films with much La or Zr, and only 0.4 to 0.6 of the four highest measured constants, those of Nb₂O₅, SrTa₂O₆, LaLuO₃ and a bismuth borate.", "electronic_dielectric_constant": 2.53, "static_dielectric_constant": 7.61, "mean_born_charges_e": {"Al": 2.63, "Ba": 2.63, "O": -1.71, "Si": 3.03, "Zn": 2.01}}, "run_times": ["r²SCAN+rVV10 relaxation, perturbation theory with a field and Allen–Feldman sums in our DFT code (100 atoms): 513 s on 16 vCPUs (AMD EPYC)."]}